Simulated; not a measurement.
{"title": "A matched pair for the selective deposition of Ru: Ru(tmm)(CO)₃, with pyridine as the inhibitor, on Ru(0001) and on SiOCH", "precursor": "Ru(tmm)(CO)₃ [tricarbonyl(trimethylenemethane)ruthenium]", "inhibitor": "pyridine", "co-reactant": "H₂ [hydrogen]", "series": ["Selective deposition: each precursor, after pyridine, on two surfaces. The first is bare Ru(0001), and the second is methylated amorphous SiO₂ (a model of SiOCH), with 2.8 Si–CH₃ and 1.4 OH per nm²", "Selective deposition: Ru(tmm)(CO)₃ [tricarbonyl(trimethylenemethane)ruthenium], after each inhibitor, on two surfaces. The first is bare Ru(0001), and the second is methylated amorphous SiO₂ (a model of SiOCH), with 2.8 Si–CH₃ and 1.4 OH per nm²", "Selective deposition: Ru(tmm)(CO)₃ [tricarbonyl(trimethylenemethane)ruthenium], after pyridine, on two surfaces. The first is bare Ru(0001), and the second is each member in turn"], "method": "Plane-wave PAW DFT, on periodic slabs. Learned potentials quenched any glass and proposed the poses and paths, and r²SCAN+rVV10 refined the lowest, so it gives the structures, bond lengths and charges. The other functionals' energies are single points on those structures, with hybrids only where the slab has a gap. A lower pose or path may exist, and only a few sorts of first reaction were searched. On a layer those were up to three sorts at what is left of the surface, and one attack on the inhibitor.", "known_errors": "Such calculations failed our test of whether they predict a measured selectivity. A kinetic rule, which we fixed beforehand, turned their energies into a call of growth on one surface, on the other, or with no selectivity. It was right for 22 of 50 published cases (44%), where always saying “no selectivity” is right for 25. Of the 25 selective cases it got 6 and had 3 backwards, and it called 9 of the other 25 selective. Where all the functionals agreed it was right for 19 of 38. On 24 further cases it got 11, as does that same guess. This tests the slabs, the energies and that rule together, and says nothing of any one energy's accuracy. The simpler comparisons of rates that are given here weren't tested themselves, and neither they nor the methods' agreement should be read as a forecast of whether or where a film grows. Each surface is one small, ideal patch, which is taken to stay as it is. A rate is that of the most reactive site that was found, however scarce, so a face with few such sites can seem as reactive as one with many. Steps, grain boundaries, dirt, later reactions, the precursor's decomposition in the gas and the growth of nuclei are left out, so a ratio of first steps' rates isn't a film's selectivity. This method's transition states missed our check against measurements: r²SCAN+rVV10 put 18 of 19, mostly of small molecules on silicon and metals, lower against the gas than experiments do, and was off by 0.38 eV on average (76% of their mean size, or 3.7 decades in a rate at 250 °C), and rev-vdW-DF2 by 0.30 eV (59%). A second check judged r²SCAN+rVV10's mean errors by pass marks that we fixed beforehand. Its measurements are mostly of small molecules, and its desorptions mostly of weakly bound ones, near 200 K. The 55 free-energy barriers to desorption from metals were 22% off, mostly too high, which passes, but is no better than guessing one value for all (rev-vdW-DF2 was 30% off, mostly too low, and misses). Without Au and Ag r²SCAN+rVV10's error is 32%, which would miss. The 31 on bare oxides and graphite were 18% off, which passes (rev-vdW-DF2 was 29% off, and misses). The 20 prefactors of desorption were 1.5 decades off, mostly too high, which only just passes, but is no better than guessing one value for all. The 16 free-energy barriers to a first reaction on metals were 26% off, mostly too low, which misses (rev-vdW-DF2 was 26% off, mostly too low, and misses). The 14 free-energy barriers to a layer's decomposition on metals were 51% off, mostly too high, which misses, and is no better than guessing one value for all (rev-vdW-DF2 was 50% off, and misses). The worst was four times too high, in a perfect layer that left its fragments no free site, and 3 more layers gave no value. The 10 chances that a precursor reacts at a collision were 4.2 decades off, too high in 8, which misses, and is no better than guessing one value for all (rev-vdW-DF2 was 4.0 decades off, too high in 8, and misses). About half of those references are our estimates from the dose that saturates a face, whereas the calculation is for its best site. The 12 chances that H₂ or CH₄ reacts at a collision with a metal were 1.6 decades off, too high in 12, which passes (rev-vdW-DF2 was 1.0 decades off, too high in 10, and passes). The 43 full layers' densities were 27% off, which misses. On metals the outcome was right for 42 of 43 molecules that react on heating, and 18 of 27 that leave whole, which misses. Another 5 of its slowest cases hadn't ended. No rate was checked for a precursor of Mo, Ru or Hf, on a native oxide, or for any precursor on a layer. The SiOCH slab may not be in its lowest form. ", "definitions": "Energies are electronic ones, in eV, with no zero-point term. A binding energy, a top and a reaction energy count from the surface and the molecule apart, and are negative where they lie lower. A reaction's top is its highest saddle, or what stands in for one, and its products may lie higher still. Its barrier is that top above the whole molecule's bound state, as it's given. No barrier was searched between that state and the gas or a path's start, so the desorption barrier is taken as the binding's size. A reaction's values are those of the site where its path was followed, and its product may lie lower at another. A table of the fastest reaction's rates takes each method's own fastest at each temperature. But on a layer each reaction's way in from the gas was followed too, and gives the top where it's the harder step. A layer's loss counts from the intact layer, with any co-reactant apart. It's that of one of the better-held molecules, so a weaker one may go sooner, and the last ones later. A method that has no value for it is given r²SCAN+rVV10's in the fates. Those and the uptakes are a freshly dosed layer's, before any co-reactant. A star marks what is bound to the surface, and ·H a molecule or ligand that has taken up a hydrogen.", "rates": {"about": "Rates are by transition-state theory, from each named method's energies on r²SCAN+rVV10's structures, with a value for each temperature. The spread is the range of the methods' logarithms. rev-vdW-DF2 and optB88-vdW are close kin, so their agreement shows little. Gases are ideal, with their translation, rigid rotation, symmetry number and spin. Calculated vibrations are r²SCAN+rVV10's harmonic ones, of the whole molecule and of the surface's light atoms that it engages. A small imaginary one counts as real, and any under 50 cm⁻¹ is raised to that. Estimated vibrations come from a rule of ours, which turns a gas's rigid motions into soft vibrations and is fitted to calculated ones, so their prefactors are only typical ones. On 919 calculated states, most of them outside that fit, it misses the free energy's thermal part by 12% on average (about 13-fold in a rate at 280 °C), and by far more with bulky ligands, so it's shifted to match a like calculated state where there is one. For a bulky precursor that is bonded or reacting on an insulator's layer, that shift instead comes from fits of ours to how tightly its structure is held, made on about 4,000 calculated states. With each face left out in turn, they miss those states' thermal part by 5% on average (about threefold in a rate at 250 °C). They're less sure in the most crowded states, and at a top that is no saddle. On a conductor's layer the same fits are used, and are less sure, since they were made on insulators. They're corrected there by half of their mean miss on the clean face, for that precursor or else for others. Every site is taken to cover 0.2 nm², to match the calculated one, to ignore its neighbours and to trap each molecule that strikes it while it's empty. Desorption follows from that by detailed balance. “At once” marks a constant over kT/h, about 10¹³ s⁻¹, where this theory fails and no spread is given. A reaction's rate is how fast an unreacted site is converted for good, if that were its only reaction. A product can fall back until its by-product leaves, or until a further step uses it up, which is assumed to take a second. Only the time that a site spends unreacted is counted, so a rate can exceed that step's. A layer's group that leaves as a molecule counts as lost only once it's in the gas. An H atom that splits off an arriving molecule on a metal is assumed not to return. The rate includes the wait for a molecule, so it can't exceed the collisions, and methods that all reach that limit may still differ on the barrier. Tunnelling, other conformers and a weakly bound molecule's free gliding are left out, so the spread isn't the whole error. These are single steps on an ideal face, and not rates of growth.", "celsius": [150, 250, 350], "pressures_Pa": {"precursor": 10, "inhibitor": 100, "co-reactant": 100}}, "surfaces": {"Ru(0001)": {"is": "bare Ru(0001)", "work_function_eV": {"r²SCAN+rVV10": 5.15}}, "SiOCH": {"is": "methylated amorphous SiO₂ (a model of SiOCH), with 2.8 Si–CH₃ and 1.4 OH per nm²", "note": "This is one patch of 1.5 nm² of one glass, whose sites differ from each other and from other patches'. It has strained small rings, and hollows about 5 Å deep. Its methyls are all on top, where a real low-k film also has them inside, and often pores.", "slab's_band_edges_from_the_vacuum_eV": {"r²SCAN+rVV10": {"highest_filled": -7.73, "lowest_empty": -1.43}, "HSE06-D3(BJ)": {"highest_filled": -8.57, "lowest_empty": -1.24}}}}, "precursor_on_the_clean_surfaces": {"Ru(0001)": {"doubts": ["Some of these results are doubtful; see the notes after them."], "whole_molecule": {"held_by": "10 bonds between its C and the face's Ru, 3 bonds between its Ru and the face's Ru and 1 bond between its O and the face's Ru", "shortest_distances_Å": {"its C to the face's Ru": 2.0, "its Ru to the face's Ru": 2.66, "its O to the face's Ru": 2.19}, "its_most_stretched_bond": "Ru–C, by 61%", "bader_charge_of_the_bound_molecule_e": -1.39, "binding_energy_eV": {"r²SCAN+rVV10": -4.17, "rev-vdW-DF2": -3.54, "optB88-vdW": -3.2, "spread": "0.97 eV (23%)"}, "vibrations": "calculated", "desorption": {"log10_prefactor_per_second_at_250_C": 18.9, "log10_rate_constant_per_second": {"r²SCAN+rVV10": [-32.3, -22.5, -15.8], "rev-vdW-DF2": [-24.7, -16.3, -10.7], "optB88-vdW": [-20.7, -13.1, -8.0], "spread": [11.6, 9.4, 7.8]}}}, "fastest_reaction_by_r²SCAN+rVV10_at_250_C": {"equation": "Ru(tmm)(CO)₃ → C₇H₅O₃Ru* + H*, by C–H scission", "doubts": ["Its top is the highest structure on the lowest way through all that DFT's search calculated, and may be no true saddle.", "Some of these results are doubtful; see the notes after them."], "sort": "scission of one of its C–H bonds", "lengths_at_its_top_Å": {"C–H, parting": 1.57}, "bader_charge_of_the_gas's_atoms_at_its_end_e": -1.74, "reaction_energy_eV": {"r²SCAN+rVV10": -4.55, "rev-vdW-DF2": -3.88, "optB88-vdW": -3.49, "spread": "1.06 eV (23%)"}, "vibrations": "calculated", "log10_prefactor_per_second_at_250_C": 13.1, "notes_on_the_results": {"doubts": ["An approximate top stands in for its transition state, so its rate is rough."]}}, "other_reactions": [{"equation": "Ru(tmm)(CO)₃ → Ru(tmm)(CO)₂* + CO*", "doubts": ["Some of these results are doubtful; see the notes after them."], "r²SCAN+rVV10": {"reaction_energy_eV": -4.26}, "notes_on_the_results": {"doubts": ["At 250 °C its product mostly falls back.", "Its top has no imaginary vibration among the atoms that were moved, so it's very flat, or needs more of the face to move.", "Its reaction energy is that of a lower form of the product, to which no way was calculated."]}}], "notes_on_the_results": {"doubts": ["The bound molecule has a bond far longer than in the gas (Ru–C, by 61%), so it's only loosely called whole. Its binding, and the barriers that count from it, are those of a molecule that has already opened or partly come apart."]}}, "SiOCH": {"cell": "1.45 nm², 109 atoms before the gas, 1×1 k-points and 540 eV", "whole_molecule": {"held_by": "1 hydrogen bond between its O and the face's H", "shortest_distances_Å": {"its O to the face's H": 2.1}, "bader_charge_of_the_bound_molecule_e": 0.0, "binding_energy_eV": {"r²SCAN+rVV10": -0.62, "rev-vdW-DF2": -0.55, "optB88-vdW": -0.78, "HSE06-D3(BJ)": -0.7, "ωB97M-V": -0.64, "spread": "0.23 eV (37%)"}, "vibrations": "calculated", "desorption": {"log10_prefactor_per_second_at_250_C": 17.4, "log10_rate_constant_per_second": {"r²SCAN+rVV10": [11.4, 12.6, "at once"], "rev-vdW-DF2": [12.3, "at once", "at once"], "optB88-vdW": [9.5, 11.0, 12.0], "HSE06-D3(BJ)": [10.5, 11.8, 12.7], "ωB97M-V": [11.2, 12.4, "at once"], "spread": [2.8, null, null]}}}, "fastest_reaction_by_r²SCAN+rVV10_at_250_C": {"equation": "O–H* + Ru(tmm)(CO)₃ → O–Ru(CO)₃(tmm·H)*", "doubts": ["Some of these results are doubtful; see the notes after them."], "sort": "addition of the face's O–H to its tmm ligand and its Ru", "lengths_at_its_top_Å": {"O–H, parting": 0.99, "H–C, forming": 1.87, "Ru–O, forming": 2.7}, "bader_charge_of_the_gas's_atoms_at_its_end_e": 0.73, "reaction_energy_eV": {"r²SCAN+rVV10": -0.94, "rev-vdW-DF2": -0.77, "optB88-vdW": -1.09, "HSE06-D3(BJ)": -0.95, "ωB97M-V": -1.05, "spread": "0.32 eV (34%)"}, "vibrations": "calculated", "log10_prefactor_per_second_at_250_C": 13.0, "notes_on_the_results": {"doubts": ["By r²SCAN+rVV10 at 250 °C its product mostly falls back, so its rate rests on the assumed further step, and would be higher if that is quicker.", "Its saddle is very loose, or another motion's.", "Its reaction energy is that of a lower form of the product, to which no way was calculated."]}}, "other_reactions": [{"equation": "Ru(tmm)(CO)₃ → Ru(tmm)(CO)₂* + CO", "r²SCAN+rVV10": {"reaction_energy_with_the_by_product_in_the_gas_eV": 1.17}}]}}, "inhibitor_on_the_clean_surfaces": {"Ru(0001)": {"whole_molecule": {"held_by": "1 bond between its N and the face's Ru and 4 bonds between its C and the face's Ru", "shortest_distances_Å": {"its N to the face's Ru": 2.08, "its C to the face's Ru": 2.15}, "its_most_stretched_bond": "C–N, by 4%", "bader_charge_of_the_bound_molecule_e": -0.53, "binding_energy_eV": {"r²SCAN+rVV10": -2.79, "rev-vdW-DF2": -2.39, "optB88-vdW": -2.14, "spread": "0.65 eV (23%)"}, "vibrations": "calculated", "desorption": {"log10_prefactor_per_second_at_250_C": 17.9, "log10_rate_constant_per_second": {"r²SCAN+rVV10": [-15.4, -9.0, -4.7], "rev-vdW-DF2": [-10.6, -5.1, -1.4], "optB88-vdW": [-7.6, -2.7, 0.6], "spread": [7.8, 6.3, 5.3]}}}, "fastest_reaction_by_r²SCAN+rVV10_at_250_C": {"equation": "pyridine → C₅H₄N* + H*, by C–H scission", "doubts": ["Some of these results are doubtful; see the notes after them."], "sort": "scission of one of its C–H bonds", "lengths_at_its_top_Å": {"C–H, parting": 1.62}, "bader_charge_of_the_gas's_atoms_at_its_end_e": -0.96, "reaction_energy_eV": {"r²SCAN+rVV10": -2.65, "rev-vdW-DF2": -2.24, "optB88-vdW": -1.93, "spread": "0.72 eV (27%)"}, "vibrations": "calculated", "log10_prefactor_per_second_at_250_C": 12.8, "notes_on_the_results": {"doubts": ["By r²SCAN+rVV10 at 250 °C its H could return within a second, so its rate holds only if that H is carried off."]}}}, "SiOCH": {"cell": "1.45 nm², 109 atoms before the gas, 1×1 k-points and 540 eV", "whole_molecule": {"held_by": "1 hydrogen bond between its N and the face's H", "shortest_distances_Å": {"its N to the face's H": 1.63}, "bader_charge_of_the_bound_molecule_e": 0.08, "binding_energy_eV": {"r²SCAN+rVV10": -0.84, "rev-vdW-DF2": -0.81, "optB88-vdW": -0.98, "HSE06-D3(BJ)": -0.92, "ωB97M-V": -0.82, "spread": "0.17 eV (20%)"}, "vibrations": "calculated", "desorption": {"log10_prefactor_per_second_at_250_C": 16.6, "log10_rate_constant_per_second": {"r²SCAN+rVV10": [7.7, 9.4, 10.6], "rev-vdW-DF2": [8.1, 9.7, 10.8], "optB88-vdW": [6.1, 8.1, 9.4], "HSE06-D3(BJ)": [6.7, 8.6, 9.9], "ωB97M-V": [8.0, 9.6, 10.7], "spread": [2.0, 1.6, 1.4]}}}, "reactions": "None was found, of the sorts that are searched."}}, "inhibitor_layers": {"Ru(0001)": {"form": "a layer of C₅H₄N from pyridine, held by C–Ru and N–Ru bonds (pyridine → C₅H₄N* + ½ H₂)", "molecules_in_the_cell": 8, "molecules_per_nm2": 5.1, "height_Å": 5.2, "bonds_to_the_face": {"N–Ru": {"for_each_molecule": 1.2, "mean_Å": 2.16}, "C–Ru": {"for_each_molecule": 1.4, "mean_Å": 2.13}}, "share_of_the_face_hidden_from_above": 0.98, "widest_opening_from_above_Å": 0.4, "widest_opening_with_one_missing_Å": 1.7, "energy_of_adding_the_first_eV": {"r²SCAN+rVV10": -1.98, "rev-vdW-DF2": -1.7, "optB88-vdW": -1.46, "spread": "0.52 eV (26%)"}}, "SiOCH": {"no_layer": "No layer was built, since by r²SCAN+rVV10 the whole molecule leaves within a second even at 100 °C, and no reaction that was found would leave a lasting product within an hour at 1 kPa and up to 400 °C."}}, "precursor_on_a_full_layer": {"Ru(0001)": {"cell": "1.57 nm², with 180 atoms in the slab and its layer, 2×2 k-points and a cutoff of 540 eV", "whole_molecule": {"held_by": "no bond or hydrogen bond, going by distances", "shortest_distances_Å": {"its C to an inhibitor's H": 2.53}, "height_of_its_Ru_above_the_undisturbed_layer's_highest_heavy_atom_Å": 3.6, "bader_charge_of_the_bound_molecule_e": 0.0, "binding_energy_eV": {"r²SCAN+rVV10": -0.44, "rev-vdW-DF2": -0.37, "optB88-vdW": -0.56, "spread": "0.19 eV (43%)"}, "vibrations": "estimated", "desorption": {"log10_rate_constant_per_second": {"r²SCAN+rVV10": ["at once", "at once", "at once"], "rev-vdW-DF2": ["at once", "at once", "at once"], "optB88-vdW": [12.2, "at once", "at once"]}}}}}, "precursor_on_a_layer_with_one_molecule_missing": {"Ru(0001)": {"cell": "1.57 nm², with 170 atoms in the slab and its layer, 2×2 k-points and a cutoff of 540 eV", "whole_molecule": {"held_by": "no bond or hydrogen bond, going by distances", "shortest_distances_Å": {"its O to an inhibitor's H": 2.5}, "height_of_its_Ru_above_the_undisturbed_layer's_highest_heavy_atom_Å": 2.9, "bader_charge_of_the_bound_molecule_e": -0.03, "binding_energy_eV": {"r²SCAN+rVV10": -0.4, "rev-vdW-DF2": -0.25, "optB88-vdW": -0.47, "spread": "0.22 eV (55%)"}, "vibrations": "estimated", "desorption": {"log10_rate_constant_per_second": {"r²SCAN+rVV10": ["at once", "at once", "at once"], "rev-vdW-DF2": ["at once", "at once", "at once"], "optB88-vdW": ["at once", "at once", "at once"]}}}, "notes_on_the_results": {"doubts": ["The search met a form of the layer that lies 0.22 eV below the one that it was given, and its energies count from that."]}}}, "comparison": {"about": "These are calculated steps on ideal slabs, and no forecast of whether or where a film grows, even where the methods agree. A rule that we built on such steps called 22 of 50 published cases of selective deposition rightly (44%), where always saying “no selectivity” gets 25. What follows comes from the same states as the rates above. The precursor's uptake is how often an empty site gains it for at least a second. Where the bound molecule stays that long, every collision is assumed to count, less any that a calculated saddle before that state turns back. Otherwise it's the collisions times the chance of its likeliest reaction that leaves its central atom there. It has a range where a product can fall back or carry that atom off, or where the whole molecule, if it ignored its neighbours, would fill most sites but leaves within a second, as the further step that uses that state up takes a second or no time. Where r²SCAN+rVV10 has a by-product leave within that second, its calculated exit is the further step, and gives no range. By our own criterion the inhibitor stays where a lone molecule takes the layer's form within 100 s at 100 Pa, and then can't return to the gas within a second. A form that loses an H to a metal, or an acidic one to a bare metallic nitride's N or a metal's adsorbed O (whose hop to the metal is assumed), stays instead unless it's over 0.2 eV uphill in free energy, with that H adsorbed or gone as H₂ at 0.1 Pa, and always where we lack the H's energy. The layer is then taken to be complete, unless heat removes one of its molecules, or takes one over the top of a scission on a metal (other than a β hydrogen's), within a second, which may only thin it, and the precursor then has no rate. Nor has it where a form that wouldn't last crosses such a top, or loses one of two fragments other than H, sooner than it returns to the gas. Otherwise, where no form stays the surface is taken to be clean, though a few molecules may still break there, and where only another form does, whose layer wasn't calculated, the precursor has no rate. A layer is full by our own cut-off on what a further molecule gains, and a missing molecule's site is as it was before the inhibitor came. Further bonds, cross-links and reactions of a molecule's leftover ligands are left out, and only a few sorts of loss were searched. A form that has given off a by-product is assumed not to return, though on a hydroxylated oxide it might, by taking a neighbouring OH's proton.", "the_inhibitor's_fate": {"Ru(0001)": {"note": "These leave out its decomposition, which has no calculated rate.", "r²SCAN+rVV10": ["stays unless it decomposes", "stays unless it decomposes", "stays unless it decomposes"], "rev-vdW-DF2": ["stays unless it decomposes", "stays unless it decomposes", "stays unless it decomposes"], "optB88-vdW": ["stays unless it decomposes", "stays unless it decomposes", "stays unless it decomposes"]}, "SiOCH": {"r²SCAN+rVV10": ["doesn't stay", "doesn't stay", "doesn't stay"], "rev-vdW-DF2": ["doesn't stay", "doesn't stay", "doesn't stay"], "optB88-vdW": ["doesn't stay", "doesn't stay", "doesn't stay"], "HSE06-D3(BJ)": ["doesn't stay", "doesn't stay", "doesn't stay"], "ωB97M-V": ["doesn't stay", "doesn't stay", "doesn't stay"]}}, "log10_of_the_precursor's_uptake_on_Ru(0001)_over_that_on_SiOCH": {"without the inhibitor": {"r²SCAN+rVV10": [11.0, 10.3, "8.9 to 11.4"], "rev-vdW-DF2": [11.2, "9.9 to 11.8", "9.0 to 12.7"], "optB88-vdW": [8.2, "7.5 to 8.8", "7.0 to 10.2"], "spread": [3.0, 3.0, 2.5]}}, "at_250_C": {"the inhibitor": "By r²SCAN+rVV10, on Ru(0001) the inhibitor stays unless it decomposes, and on SiOCH it doesn't stay. On Ru(0001) no rate is given for the layer's loss by heat or H₂. The film's own surface is like Ru(0001), so in this model further doses of the inhibitor would fare on the film as they do there.", "without the inhibitor": "By r²SCAN+rVV10, on Ru(0001) the precursor binds by 4.2 eV and stays, and is assumed to be taken up at every collision, which is an upper limit, as any barrier on its way in is left out. On Ru(0001) its bound state already has a bond far longer than in the gas, and so is partly reacted. On SiOCH the precursor is taken up by reacting (O–H* + Ru(tmm)(CO)₃ → O–Ru(CO)₃(tmm·H)*), at about 10^-6 s⁻¹. On SiOCH that reaction may have an easier way than the one that is given, so the rate may be too low. Its calculated uptake is at least tenfold faster on Ru(0001) by all 3 methods."}}, "run_times": {"about": "Measured hours of all the calculations that this pair draws on, most of which other records share. A card is a GPU.", "programs": ["dft", "dft", "PET-MAD-S 1.6.0", "dft-python", "simple-dftd3 1.7"], "r²SCAN+rVV10": {"core_hours": 1321.66}, "rev-vdW-DF2": {"core_hours": 213.87}, "optB88-vdW": {"core_hours": 216.14}, "HSE06-D3(BJ)": {"core_hours": 1.9, "card_hours": 0.06}, "ωB97M-V": {"core_hours": 4.45, "card_hours": 0.12}, "searches, and other runs": {"core_hours": 457.89, "card_hours": 0.17}}}